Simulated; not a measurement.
{"formula": "Cs3La3PuTe8", "space_group": "R-3m", "property": "electric field gradients and quadrupole couplings", "method": {"name": "r²SCAN+rVV10", "program": "dft", "known_error": "In our tests on 74 crystals, none a known magnet or with a U, 83 quadrupole couplings lay typically 10% from the measured ones, but small ones can be far off, and in four salts with nearly degenerate d orbitals Fe's Mössbauer splittings were mostly 1.6 to 3 times too large."}, "notes": ["The gradients are for atoms at rest. Vzz is the tensor's principal value of largest size. A coupling is the size of eQVzz/h, for the isotope's tabulated quadrupole moment Q (Stone, IAEA, INDC(NDS)-0833, 2021). A site's number counts its element's sites in the structure's order.", "Spin–orbit coupling is left out, which can move the gradients at and beside Pu and Te. In our tests it moved some heavy elements' by next to nothing, and Bi's in Bi₂Se₃ by over half.", "The remaining notes are on the crystal's structure and ground state.", "A partly filled 5f shell has several states in r²SCAN, and a calculation can end in one that is up to 0.1 eV per atom above the lowest, with another gap and another ranking of the magnetic orders.", "r²SCAN+rVV10 can choose the wrong magnetic order, or give one to a crystal that really has none."], "caution": "The crystal's structure or ground state is in some doubt; see the notes after the results.", "structure": {"cell": {"a": 9.29, "c": 26.961}, "sites": [["Cs", "9d", 0.5, 0, 0.5], ["La", "9e", 0.5, 0, 0], ["Pu", "3a", 0, 0, 0], ["Te", "6c", 0, 0, 0.267], ["Te", "18h", 0.1598, 0.8402, 0.0637]], "relaxed_in": "r²SCAN+rVV10", "starting_structure": "a calculated one from the Alexandria database"}, "values": {"sites": {"Cs": {"Vzz_1e21_V_per_m2": -7.96, "asymmetry": 0.33, "isotope": "133Cs", "quadrupole_coupling_size_MHz": 0.66, "highest_NQR_line_MHz": 0.14}, "La": {"Vzz_1e21_V_per_m2": 3.07, "asymmetry": 0.19, "isotope": "139La", "quadrupole_coupling_size_MHz": 15.3, "highest_NQR_line_MHz": 3.27}, "Pu": {"Vzz_1e21_V_per_m2": null}, "Te1": {"Vzz_1e21_V_per_m2": 1.55, "asymmetry": 0.35}, "Te2": {"Vzz_1e21_V_per_m2": 6.98, "asymmetry": 0.27}}}, "ground_state": {"method": "r²SCAN+rVV10", "program": "dft", "energy_above_hull_meV_per_atom": 57, "magnetic_order": "antiferromagnetic"}, "notes_on_the_results": {"notes": ["In 10²¹ V/m², Vzz comes out as −12.2 (asymmetry 0.31) at Pu. That isn't given as a value, since the f shell may be partly filled, and this calculation can't be relied on for which of its orbitals are filled.", "The gradients are those of the magnetic state, whose order, uneven filling of the orbitals or slight distortion can give a site a gradient or an asymmetry that the structure's symmetry forbids. Where it makes a site's atoms differ, the largest is given. Vzz runs from +2.95 to +3.07 at La and from +4.21 to +6.98 at Te2. An NQR line leaves out the hyperfine field of that order, which would split it.", "The remaining notes are on the crystal's structure and ground state.", "The ground state's moments on plutonium are the spins alone, without the orbital moments that spin–orbit coupling brings. The real moments on plutonium, and their order, may be quite different, or they may vanish.", "In its magnetic order, a distortion strains the crystal by up to 0.2%, which is averaged out in the structure that is given.", "The ground state's band edges weren't searched for again with spin–orbit coupling, so its gap with that may be too wide.", "In r²SCAN+rVV10, a gap as narrow as this crystal's is often half the real one, or less."]}, "run_times": {"this_property": ["r²SCAN+rVV10 single point with electric field gradients (30 atoms, 30 k-points, spin-polarised): 5.2 min on 16 vCPUs (Intel Xeon)."]}}